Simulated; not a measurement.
{"formula": "PbFePuO5", "space_group": "C2/c", "property": "electric field gradients and quadrupole couplings", "method": {"name": "r²SCAN+U (U = 2.5 eV on Fe and 1 eV on Pu)", "program": "dft", "known_error": "In our tests on 74 crystals, none a known magnet or with a U, 83 quadrupole couplings lay typically 10% from the measured ones, but small ones can be far off, and in four salts with nearly degenerate d orbitals Fe's Mössbauer splittings were mostly 1.6 to 3 times too large."}, "notes": ["The gradients are for atoms at rest. Vzz is the tensor's principal value of largest size. A coupling is the size of eQVzz/h, for the isotope's tabulated quadrupole moment Q (Stone, IAEA, INDC(NDS)-0833, 2021). A site's number counts its element's sites in the structure's order.", "Spin–orbit coupling is left out, which can move the gradients at and beside Pb and Pu. In our tests it moved some heavy elements' by next to nothing, and Bi's in Bi₂Se₃ by over half.", "We haven't compared a gradient at Pb with measurement, so the known error doesn't cover it.", "The gradients are those of the magnetic state, whose order, uneven filling of the orbitals or slight distortion can give a site a gradient or an asymmetry that the structure's symmetry forbids. Where it makes a site's atoms differ, the largest is given. An NQR line leaves out the hyperfine field of that order, which would split it.", "The remaining notes are on the crystal's structure and ground state.", "In our tests on oxides, the gap in r²SCAN with a U missed measured ones by 0.5 eV on average, and was about as often too wide as too narrow.", "r²SCAN+U can choose the wrong magnetic order, or give one to a crystal that really has none."], "caution": "The crystal's structure or ground state is in some doubt; see the notes after the results.", "values": {"sites": {"Pb": {"Vzz_1e21_V_per_m2": 29.6, "asymmetry": 0.39}, "Fe": {"Vzz_1e21_V_per_m2": 2.46, "asymmetry": 0.41}, "Pu": {"Vzz_1e21_V_per_m2": null}, "O1": {"Vzz_1e21_V_per_m2": -4.67, "asymmetry": 0.25, "Vzz_axis": "at 89° to its shortest bond (to Pu)", "isotope": "17O", "quadrupole_coupling_size_MHz": 2.89, "highest_NQR_line_MHz": 0.858}, "O2": {"Vzz_1e21_V_per_m2": 1.85, "asymmetry": 0.38, "Vzz_axis": "at 19° to its shortest bond (to Fe)", "isotope": "17O", "quadrupole_coupling_size_MHz": 1.14, "highest_NQR_line_MHz": 0.334}, "O3": {"Vzz_1e21_V_per_m2": 4.4, "asymmetry": 0.43, "Vzz_axis": "at 25° to its shortest bond (to Fe)", "isotope": "17O", "quadrupole_coupling_size_MHz": 2.73, "highest_NQR_line_MHz": 0.791}}}, "structure": {"cell": {"a": 7.15, "b": 9.71, "c": 7.867, "beta": 114.24}, "sites": [["Pb", "4e", 0, 0.3278, 0.25], ["Fe", "4e", 0, 0.6847, 0.25], ["Pu", "4a", 0, 0, 0], ["O", "4e", 0, 0.0813, 0.25], ["O", "8f", 0.1066, 0.205, 0.6131], ["O", "8f", 0.1924, 0.4377, 0.9142]], "relaxed_in": "r²SCAN+U (U = 2.5 eV on Fe and 1 eV on Pu)", "starting_structure": "a calculated one from the Alexandria database"}, "ground_state": {"method": "r²SCAN+U", "program": "dft", "energy_above_hull_meV_per_atom": 133, "magnetic_order": "antiferromagnetic"}, "notes_on_the_results": {"notes": ["In 10²¹ V/m², Vzz comes out as −19.8 (asymmetry 0.73) at Pu. That isn't given as a value, since the f shell may be partly filled, and this calculation can't be relied on for which of its orbitals are filled.", "By Löwdin's projections, O1's p orbital along the axis of Vzz holds 1.70 electrons, and the two across it 1.55 each on average; O2's p orbital along the axis of Vzz holds 1.63 electrons, and the two across it 1.67 each on average; O3's p orbital along the axis of Vzz holds 1.56 electrons, and the two across it 1.69 each on average. These counts move charge from anions to cations, so they compare only between sites with like neighbours, and to about 0.03 electron. In our tests an imbalance of under 0.2 electron followed the gradient poorly.", "The remaining notes are on the crystal's structure and ground state.", "The ground state's moments on plutonium are the spins alone, without the orbital moments that spin–orbit coupling brings. The real moments on plutonium, and their order, may be quite different, or they may vanish.", "The electrons with a U may settle in several states, and this is the lowest that a search found in this cell."]}, "run_times": {"this_property": ["r²SCAN+U single point with electric field gradients (32 atoms, 80 k-points, spin-polarised): 40 s on 16 vCPUs (AMD EPYC).", "r²SCAN+U single point (32 atoms, 80 k-points, spin-polarised): 73 s on 16 vCPUs (AMD EPYC).", "Together these used 30 vCPU-minutes."]}}